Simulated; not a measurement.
{"formula": "Eu2Mn(BO3)2", "space_group": "C2/m", "property": "orbital make-up of the electronic states", "method": {"name": "r²SCAN+U (U = 1.7 eV on Mn), with Löwdin's projections of the states", "program": "our DFT code", "known_error": "In our tests on eleven compounds of Cr to Ni, VASP's U, which acts on other orbitals than our DFT code's, gave the d states 1 to 9 points more of the valence edge, in one made the lowest empty state another band's, and moved the d states' centre up by up to 0.4 eV and the anion's p down by up to 0.6 in the five where those were compared, while another choice of orbitals often changes a share by 10 to 60% of itself."}, "notes": ["Our DFT code projects the states on free atoms' orbitals, made orthogonal by Löwdin's method, and our own script averages over energy, so counts and shares are approximate.", "A shell's centre is the mean energy of the middle 80% of its filled states, over all its element's atoms, and its marks are the means around their 10% and 90% points. Its count includes its share of the bonds, so a formally empty shell has one too.", "What a shell has below the lowest energy that is counted, as in the 2s bands of N, O and F, is left out, so its count can be short.", "Energies are from the valence-band top, and states are counted down to −12 eV. A shell may have gaps between its marks, so its centre is a mean and needn't be a level. Weight in a distant band can pull a mark far out, and the centre too.", "The U lowers the filled states of the shell that it acts on and raises the empty ones, so these figures depend on its size.", "The shares of the highest filled and the lowest empty state are means over any states that are degenerate with them. Those within 0.3 eV can differ, since a flatter band nearby can outweigh that state.", "The rest of the states lies in shells that aren't named, such as most elements' outer s, or in no orbital, as between the atoms. Most metals' empty p shells aren't projected on, so their neighbours' counts and shares take in part of that weight.", "The d shell of Eu is wide enough to take in part of the neighbours' states, so its weight in the filled states can be too high.", "These states are calculated without spin–orbit coupling, which would split Eu 4f.", "The remaining notes are on the crystal's structure and ground state.", "r²SCAN can make the volume of a compound of divalent Eu 5% too small.", "r²SCAN puts europium's filled 4f states too high, so the real gap may be much wider than r²SCAN's.", "r²SCAN+U can choose the wrong magnetic order, or give one to a crystal that really has none."], "caution": "The crystal's structure or ground state is in some doubt; see the notes after the results.", "values": {"filled_shells": {"Eu 5d": {"electrons_per_atom": 0.8, "centre_eV": -6.8, "lower_mark_eV": -9.5, "upper_mark_eV": -3.7}, "Eu 4f": {"electrons_per_atom": 6.9, "centre_eV": -0.22, "lower_mark_eV": -0.4, "upper_mark_eV": -0.1}, "Mn 3d": {"electrons_per_atom": 5.2, "centre_eV": -5.05, "lower_mark_eV": -7.9, "upper_mark_eV": -3.2}, "B 2p": {"electrons_per_atom": 1.0, "centre_eV": -8.46, "lower_mark_eV": -9.3, "upper_mark_eV": -6.7}, "O 2p": {"electrons_per_atom": 4.9, "centre_eV": -6.75, "lower_mark_eV": -9.6, "upper_mark_eV": -4.7}}, "shares_within_0.3_eV_of_the_valence_band_top_percent": {"Eu 4f": 98, "O 2p": 1}, "shares_within_0.3_eV_of_the_conduction_band_bottom_percent": {"Eu 5d": 52, "Eu 4f": 14, "Mn 3d": 10, "O 2p": 6, "B 2p": 4, "the rest": 14}, "shares_of_the_highest_filled_state_percent": {"Eu 4f": 94, "O 2p": 5}, "shares_of_the_lowest_empty_state_percent": {"Eu 5d": 47, "Eu 4f": 19, "Mn 3d": 8, "O 2p": 5, "B 2p": 3, "the rest": 18}, "other_spins_edge_below_the_valence_band_top_eV": 2.48, "other_spins_edge_above_the_conduction_band_bottom_eV": 0.62, "top_and_bottom_have_opposite_spins": false}, "structure": {"cell": {"a": 9.171, "b": 5.179, "c": 6.232, "beta": 119.11}, "sites": [["Eu", "4i", 0.2069, 0, 0.6847], ["Mn", "2a", 0, 0, 0], ["B", "4i", 0.4451, 0, 0.2422], ["O", "4i", 0.2763, 0, 0.1553], ["O", "8j", 0.0333, 0.2706, 0.2844]], "relaxed_in": "r²SCAN+U (U = 1.7 eV on Mn)", "starting_structure": "a calculated one from the Alexandria database"}, "ground_state": {"method": "r²SCAN+U", "program": "our DFT code", "energy_above_hull_meV_per_atom": 17, "magnetic_order": "ferrimagnetic"}, "notes_on_the_results": {"notes": ["The remaining notes are on the crystal's structure and ground state.", "The lowest calculated mixture of competing phases rests on the fitted energy of Mn, with which that metal's compounds are usually off by 0.1 eV for each of its atoms, and seldom by over 0.3. Alloys and other metal-rich compounds of Mn are left out in r²SCAN+U, and one of them might lower the mixture.", "Going by its formulas, the lowest mixture of competing phases holds more trivalent Eu than the crystal does. r²SCAN binds that ion too weakly, and so puts the crystal too low against that mixture.", "The electrons with a U may settle in several states, and this is the lowest that a search found in this cell."]}, "run_times": {"this_property": ["Our DFT code, r²SCAN+U single point with density of states (11 atoms, 8×8×8 k-mesh, 14×14×14 k-mesh for the density of states, spin-polarised): 1.9 min on 16 vCPUs (Intel Xeon)."]}}